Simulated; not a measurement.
{"material": "P4/mmm MnAl(001) on Cmcm LaRh(010)", "family": "joints between two conductors", "design": {"substrate": "LaRh", "film": "MnAl", "fit": 1}, "method": "One abrupt interface between two stoichiometric slabs in vacuum, at 0 K, with the film strained to the substrate. Indices are on the axes of each space group's standard setting. Each crystal was relaxed beforehand in r²SCAN+rVV10 in VASP. The learned potential PET-MAD ranked its faces and endings, and with D3 chose the arrangement, and but for magnetic metals and some other magnets set the film's thinning and inner displacements and each slab's far face, which DFT holds as they are. r²SCAN+rVV10 in our DFT code (PAW, 480 eV, dipole correction) relaxed up to 6 Å on each side of the interface, and the same atoms of each slab alone, for up to three pairs of endings. The values are those of the pair with the highest work of separation less the cost of its two cuts, which is the potential's less what the bare slabs gain in DFT.", "check_against_measurements": {"summary": "The works were compared with published values for 30 pairs. The 6 pairs of solid elements, whose values rest on estimated surface energies, were 0.27 J/m² off (root mean square), but the 24 of a metal on a carbide, nitride or boride, mostly measured as liquid drops and then raised by 28% (the median by which the solid metals' calculated surface energies exceed their liquids' measured surface tensions), were 1.3 J/m² too high on average, and their differences hardly beat predicting none (1.15 against 1.26 J/m²). The work functions of 41 faces, nearly all of elements, were 0.31 eV off, and 0.11 eV too low on average. Works between other compounds, and the distance, are unchecked. About a fifth of the library was added after this comparison: most of its magnets, ordered alloys and semimetals, every crystal of over 24 atoms, and those with Pr, Nd or a noble gas.", "properties": {"work of separation": {"bar": "missed, with an error in a change of 1.18 J/m², against a bar of 0.45 and 1.44 for predicting no change", "least_change_taken_as_resolved": "1.45 J/m²"}, "contact potential": {"bar": "missed, with an error in a change of 0.41 eV, against a bar of 0.30 and 0.82 for predicting no change", "least_change_taken_as_resolved": "0.45 eV"}}}, "warnings": ["r²SCAN often makes a magnetic metal's moments too large, as it may MnAl's.", "Nothing tests how far the two crystals would react in time, or whether this interface could be grown. Other faces, endings or oxygen contents can give very different values."], "caution": "Some of these results are doubtful; see the notes after them.", "substrate": {"formula": "LaRh", "space_group": "Cmcm", "lattice_lengths_A": [3.966, 11.513, 4.098], "face": "(010)", "cells_in_the_ending": 1, "outer_planes_before_relaxing": "La, Rh at 0.6 Å, Rh at 2.6 Å", "on_the_relaxed_bare_face": "each element's outermost atom lies at a depth of 0.0 Å for La and 0.6 Å for Rh", "bare_work_function_eV": 2.92}, "film": {"formula": "MnAl", "space_group": "P4/mmm", "lattice_lengths_A": [2.79, 2.79, 3.52], "face": "(001)", "cells_in_the_ending": 1, "outer_planes_before_relaxing": "Al, Mn at 1.8 Å", "on_the_relaxed_bare_face": "each element's outermost atom lies at a depth of 0.0 Å for Al and 1.6 Å for Mn", "note": "The lattice lengths are the unstrained crystal's, and the bare levels the strained film's.", "bare_work_function_eV": 4.29}, "fit": "2 cells of MnAl(001) on 1 of LaRh(010), with [1-10] along [100], in 16.3 Å² and 24 atoms; the film is strained by +3.8% and +0.5% in the plane and −2.4% along its normal", "values": {"work_of_separation_J_per_m2": 2.93, "shortest_distance_across_A": 2.48, "contact_potential_eV": 1.37}, "standard_errors": {}, "definitions": {"work_of_separation_J_per_m2": "The energy to part the interface into two relaxed slabs, with the film still strained.", "shortest_distance_across_A": "The shortest distance between an atom of the substrate and one of the film.", "contact_potential_eV": "The film's work function less the substrate's, on the bare faces that join."}, "search": ["the learned potential PET-MAD, with D3's dispersion, relaxed 32 placings of 2 pairs of endings, and has a work of separation of 3.48 J/m² for this one", "LaRh ends, before relaxing and in one cell of its face, in La, Rh at 0.6 Å, Rh at 2.6 Å", "MnAl ends, before relaxing and in one cell of its face, in Al, Mn at 1.8 Å", "the potential has no spin, and was given Cr in place of Mn", "in the search, magnetic MnAl kept its bulk's structure throughout"], "other_endings": ["in the same DFT with MnAl ending in Mn, Al at 1.8 Å, which ranks 0.55 J/m² behind: contact potential +0.90 eV and work of separation 2.41 J/m², with a bare work function of 3.82 eV for MnAl and Mn–Rh nearest across (its joined cell's furthest atom, of Rh, moved 1.46 Å; less sure, for a rearranged joined cell and a slab that may have changed form)"], "bonding": "shortest distance across 2.48 Å (Al–Rh, the film's atom first); contacts within 1.17 times their covalent radii and 0.7 Å of both atoms' shortest: Al–Rh 24.6 per nm² at 2.48–2.53 Å, Mn–Rh 6.2 per nm² at 3.16 Å", "magnetism": ["bulk MnAl is antiferromagnetic, with 3.1 µB on Mn, which came lowest from 6 collinear starts in VASP's r²SCAN before it was relaxed, by 30 meV for each magnetic atom; longer and non-collinear orders weren't tried, and the real crystal's may differ", "in our DFT code's spheres, which differ from VASP's, its magnetic atoms nearest the interface have 3.1 to 3.2 µB on Mn, against 3.1 µB on Mn at the bare face; inside the slab they have 3.2 µB on Mn", "MnAl's cells are counted as magnetic ones, and its slab's moments needn't cancel", "with spins started as in the bulk, the joined cell has 2.6 µB, and its parts 2.2"], "moments_of_the_structures_atoms_bohr_magnetons": [0.0, 0.0, 0.0, -0.0, 0.0, 0.0, 0.08, 0.01, 3.83, -0.01, -3.1, -0.0, 3.15, -0.0, -3.07, 0.06, 3.83, -0.01, -3.08, -0.0, 3.19, -0.0, -3.15, 0.06], "structure": {"cell_A": [[3.966, 0.0, 0.0], [0.0, 4.098, 0.0], [0.0, 0.0, 38.4]], "symbols": "La Rh Rh La La Rh Rh La Mn Al Mn Al Mn Al Mn Al Mn Al Mn Al Mn Al Mn Al", "substrate_atoms": 8, "positions_from_the_learned_potential_A": [[1.98, 1.03, 7.61], [3.95, 3.07, 8.19], [3.97, 1.02, 10.19], [1.98, 3.08, 10.72], [0.01, 1.04, 13.16], [1.96, 2.48, 14.33], [1.96, 1.84, 17.22], [3.93, 3.83, 16.08], [3.94, 3.87, 30.79], [3.94, 1.82, 29.07], [3.94, 3.87, 27.35], [3.94, 1.82, 25.63], [3.94, 3.87, 23.91], [3.94, 1.82, 22.19], [3.94, 3.87, 20.48], [3.94, 1.82, 18.76], [1.96, 1.82, 30.79], [1.96, 3.87, 29.07], [1.96, 1.82, 27.35], [1.96, 3.87, 25.63], [1.96, 1.82, 23.91], [1.96, 3.87, 22.19], [1.96, 1.82, 20.48], [1.96, 3.87, 18.76]], "relaxed_positions_A": [[1.98, 1.03, 7.61], [3.95, 3.07, 8.19], [3.97, 1.02, 10.19], [1.98, 3.08, 10.72], [-0.01, 1.05, 13.3], [1.97, 2.42, 14.51], [1.97, 1.75, 17.49], [3.95, 3.79, 16.25], [3.95, 3.79, 31.03], [3.95, 1.74, 29.31], [3.95, 3.79, 27.6], [3.95, 1.74, 25.88], [3.95, 3.79, 24.16], [3.95, 1.74, 22.41], [3.95, 3.79, 20.71], [3.95, 1.75, 18.97], [1.97, 1.74, 31.03], [1.97, 3.79, 29.31], [1.97, 1.74, 27.6], [1.97, 3.79, 25.88], [1.97, 1.74, 24.16], [1.97, 3.79, 22.42], [1.97, 1.74, 20.65], [1.97, 3.79, 18.96]], "largest_force_eV_per_A": 0.061}, "notes_on_the_results": {"warnings": ["The MnAl that is made as a ferromagnet has extra Mn (Fang et al., Sci. Rep. 8, 2525), which this crystal lacks.", "The joined cell has rearranged, moving an atom of Rh in LaRh by 1.8 Å, and another search could end elsewhere.", "In the joined cell, through much of the slab of LaRh, some distances between neighbours have changed by about 0.7 Å beyond any strain, so it may no longer have the structure that is named."]}, "run_times": ["structure search with the learned potential PET-MAD and D3 (24 atoms): 79 s on 16 vCPUs (AMD EPYC).", "r²SCAN+rVV10 relaxation of a slab in our DFT code, 5 runs (8 to 24 atoms): 20 to 294 s each on 16 vCPUs (AMD EPYC, Intel Xeon).", "r²SCAN+rVV10 single point of a slab in our DFT code, 5 runs (8 to 24 atoms): 14 to 104 s each on 16 vCPUs (AMD EPYC, Intel Xeon)."]}